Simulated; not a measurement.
{"formula": "SrLa2Te4", "space_group": "Cmcm", "property": "refractive index and optical absorption", "method": {"name": "r²SCAN+rVV10 by independent particles, moved to HSE06's gap, without excitons, local fields, phonons or spin–orbit coupling", "program": "dft", "known_error": "In our tests on 54 crystals with direct gaps over 1.2 eV, it missed the refractive index measured below the gap by 3% on average, while Abbe numbers were about a quarter too high, and absorption near the edge was often only half the measured."}, "notes": ["If p, d or f levels of Te form a band edge, spin–orbit coupling mixes them, which can brighten a weak or forbidden transition, though not one that parity forbids, and can shrink the spread between polarisations. r²SCAN+rVV10 misplaces the f levels of La, so the transitions from or to them are unreliable.", "The onsets share the error of HSE06's gap. In our tests on 150 semiconductors to which it gave 1 to 4 eV, HSE06 missed the measured gap by 0.3 eV on average, and was up to about 1 eV too narrow in ionic ones.", "Coordinates of k are in the reciprocal axes of the conventional cell.", "The remaining notes are on the crystal's structure and ground state.", "Without spin–orbit coupling, a narrow gap in r²SCAN+rVV10 of a compound of Sb, Te, Hg or Tl can be too wide as well as too narrow.", "With spin–orbit coupling a gap in r²SCAN+rVV10 is usually too narrow, so it needn't be nearer the real one than the gap without."], "caution": "Some of these results are doubtful; see the notes after them.", "values": {"refractive_index_at_long_wavelengths": 2.7, "electronic_permittivity": 7.27, "refractive_index_at_589_nm": 3.14, "refractive_index_at_589_nm_by_polarisation": {"along a": 3.18, "along b": 3.17, "along c": 3.08}, "birefringence_at_long_wavelengths": 0.031, "birefringence_at_589_nm": 0.107, "abbe_number": null, "onset_of_direct_absorption_at_1_per_μm_eV": 1.93, "onset_above_band_gap_eV": 0.62, "onset_of_direct_absorption_at_10_per_μm_eV": 2.43, "direct_absorption_at_589_nm_per_μm": 2.5, "efficiency_of_an_ideal_solar_cell_0.5_μm_thick_by_direct_absorption_percent": 16.3}, "structure": {"cell": {"a": 4.563, "b": 15.027, "c": 15.546}, "sites": [["Sr", "4c", 0, 0.1147, 0.25], ["La", "8f", 0, 0.3655, 0.0701], ["Te", "4a", 0, 0, 0], ["Te", "4c", 0, 0.4587, 0.25], ["Te", "8f", 0, 0.2745, 0.6204]], "relaxed_in": "r²SCAN+rVV10", "starting_structure": "a calculated one from the Alexandria database"}, "ground_state": {"method": "r²SCAN+rVV10", "program": "dft", "energy_above_hull_meV_per_atom": 75, "magnetic_order": "none"}, "notes_on_the_results": {"notes": ["Every transition is moved up by 0.28 eV, which makes the least direct gap 1.60 eV, as in HSE06. The band gap in HSE06 is 1.30 eV, and without phonons nothing is absorbed between the two.", "The transition across r²SCAN+rVV10's least direct gap, at a point near k = (0, 0.82, 0), is forbidden or nearly so: its Kane energy 2|p|²/m is under 0.01 eV. The first transition at that point whose mean Kane energy is 1 eV or more lies 0.78 eV higher.", "Direct absorption that is under 1 per μm, but can still matter in a thick piece, begins at the least direct gap of 1.60 eV.", "Some polarisation reaches 1 per μm at 1.81 eV, and at 2.15 eV all of them do, a spread of 0.34 eV. By axis, it is first reached at 1.98 eV along a, 1.81 eV along b and 2.15 eV along c.", "Up to 9 eV, the mean ε₂, smoothed by 0.1 eV, has peaks of 9.4 at 3.4 eV and 8.9 at 5.9 eV.", "Light of 589 nm lies above the direct gap, so the index there is the real part of a complex one, which we haven't tested and which can change fast with the wavelength. The mean index rises by 0.2330 from 656 to 486 nm, for an Abbe number of 9.2, which doesn't count, since the crystal absorbs at or near those wavelengths.", "Sunlight (AM1.5G) offers 35.7 mA/cm² above the band gap of 1.30 eV, of which a film 500 nm thick on a mirror, with no reflection at its front, absorbs 17.9 by direct transitions. With only the radiative loss of a perfect absorber with that gap, a film's efficiency would be 16.3%. With so indirect a gap a real film also absorbs with a phonon's help, as silicon does, and could be far more efficient.", "Spin–orbit coupling, which is left out, narrows the least direct gap by 0.12 eV, and may move the onsets by as much.", "The remaining notes are on the crystal's structure and ground state.", "The crystal lies 75 meV per atom above another structure of this formula, one built by analogy in space group I-42d."]}, "run_times": {"this_property": ["HSE06 single point with band energies (14 atoms, 48 k-points, bands at 1 k-point): 38 s on 32 vCPUs (Intel Xeon).", "r²SCAN+rVV10 single point with independent-particle optics (14 atoms, 40 k-points, 20-point k-mesh for the optics, 244 bands, k·p interpolation between the k-points): 2.2 min on 4 vCPUs (AMD EPYC).", "r²SCAN+rVV10 single point with independent-particle optics (14 atoms, 40 k-points, 1 k-point for the optics, 83 empty bands): 47 s on 4 vCPUs (AMD EPYC).", "Together these used 32 vCPU-minutes."]}}